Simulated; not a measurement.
{"series": "on α-cristobalite SiO₂(101) with 4.9 single silanols per nm²: first SiMe₂(NMe₂)₂ binds at O–H and loses NMe₂ as HNMe₂; and in this step the radical NH₂ takes a hydrogen from the grafted group's L", "what_changes": "which ligand L reacts", "about": "These values are gathered from the members' own records, and the series may have further members that aren't given here. A pair of members is compared in the methods that have both. The methods disagree on it if two put it in opposite orders, each by more than any stated margin, and it's otherwise too close to tell if one is within that margin. Signs are counted likewise. A percentage is null where the mean size is within the margin. Agreement between methods doesn't show that they're right.", "quantities": [{"quantity": "the barrier from the lowest earlier minimum on the surface to the saddle, in eV", "methods_and_checks": ["Plane-wave PAW DFT on slabs in the DFT code, with no zero-point terms. A learned potential proposed the structures, r²SCAN+rVV10 converged them, and any other method is a single point on those. This sort of step hasn't been checked against measurements. Where 17 of our saddles' energies from the gas were set against experiments, mostly for small molecules on silicon and metals, r²SCAN+rVV10 was off by 0.38 eV on average (70% of their mean size), and too low in 16. On the same structures the error was 0.30 eV (55%) in rev-vdW-DF2, 0.28 eV (51%) in RPBE. RPBE has no dispersion term, so can put a state that dispersion binds, as it does a large adsorbed molecule, far too high. The methods' agreement is therefore also counted without it. A value “on a cluster” is a hybrid's on the slab, corrected to the named method on a cluster that is cut from it, and so isn't independent of that hybrid's."], "members": [{"member": "Me", "note": "Its own record lists a doubt. Its radical was aimed by rule, with no wider search. It takes a hydrogen bond from an OH neither at the path's start nor at its top saddle.", "r²SCAN+rVV10": 0.36, "CCSD(T) on a cluster": 0.62, "HSE06-D3(BJ)": 0.44, "RPBE": 0.29, "ωB97M-V": 0.6}, {"member": "NMe₂", "note": "Its own record lists a doubt. Its radical was aimed by rule, with no wider search. It takes a hydrogen bond from an OH neither at the path's start nor at its top saddle.", "r²SCAN+rVV10": 0.09, "CCSD(T) on a cluster": 0.35, "HSE06-D3(BJ)": 0.14, "rev-vdW-DF2": -0.03, "RPBE": 0.04, "ωB97M-V": 0.3}]}, {"quantity": "the largest rise on the whole way from the reactants to the products, any desorption included, in eV", "methods_and_checks": ["Plane-wave PAW DFT on slabs in the DFT code, with no zero-point terms. A learned potential proposed the structures, r²SCAN+rVV10 converged them, and any other method is a single point on those. This sort of step hasn't been checked against measurements. Where 17 of our saddles' energies from the gas were set against experiments, mostly for small molecules on silicon and metals, r²SCAN+rVV10 was off by 0.38 eV on average (70% of their mean size), and too low in 16. On the same structures the error was 0.30 eV (55%) in rev-vdW-DF2, 0.28 eV (51%) in RPBE. RPBE has no dispersion term, so can put a state that dispersion binds, as it does a large adsorbed molecule, far too high. The methods' agreement is therefore also counted without it. A value “on a cluster” is a hybrid's on the slab, corrected to the named method on a cluster that is cut from it, and so isn't independent of that hybrid's."], "members": [{"member": "Me", "note": "Its own record lists a doubt. Its radical was aimed by rule, with no wider search. It takes a hydrogen bond from an OH neither at the path's start nor at its top saddle.", "r²SCAN+rVV10": 0.36, "CCSD(T) on a cluster": 0.62, "HSE06-D3(BJ)": 0.44, "RPBE": 0.29, "ωB97M-V": 0.6}, {"member": "NMe₂", "note": "Its own record lists a doubt. Its radical was aimed by rule, with no wider search. It takes a hydrogen bond from an OH neither at the path's start nor at its top saddle.", "r²SCAN+rVV10": 0.16, "CCSD(T) on a cluster": 0.35, "HSE06-D3(BJ)": 0.17, "rev-vdW-DF2": 0.17, "RPBE": 0.06, "ωB97M-V": 0.3}]}, {"quantity": "the saddle's energy from the gas, in eV", "methods_and_checks": ["Plane-wave PAW DFT on slabs in the DFT code, with no zero-point terms. A learned potential proposed the structures, r²SCAN+rVV10 converged them, and any other method is a single point on those. This sort of step hasn't been checked against measurements. Where 17 of our saddles' energies from the gas were set against experiments, mostly for small molecules on silicon and metals, r²SCAN+rVV10 was off by 0.38 eV on average (70% of their mean size), and too low in 16. On the same structures the error was 0.30 eV (55%) in rev-vdW-DF2, 0.28 eV (51%) in RPBE. RPBE has no dispersion term, so can put a state that dispersion binds, as it does a large adsorbed molecule, far too high. The methods' agreement is therefore also counted without it. A value “on a cluster” is a hybrid's on the slab, corrected to the named method on a cluster that is cut from it, and so isn't independent of that hybrid's."], "members": [{"member": "Me", "note": "Its own record lists a doubt. Its radical was aimed by rule, with no wider search. It takes a hydrogen bond from an OH neither at the path's start nor at its top saddle.", "CCSD(T) on a cluster": 0.41, "rev-vdW-DF2": 0.02, "RPBE": 0.26, "ωB97M-V": 0.39}, {"member": "NMe₂", "note": "Its own record lists a doubt. Its radical was aimed by rule, with no wider search. It takes a hydrogen bond from an OH neither at the path's start nor at its top saddle.", "r²SCAN+rVV10": -0.03, "CCSD(T) on a cluster": 0.29, "HSE06-D3(BJ)": 0.04, "rev-vdW-DF2": -0.19, "RPBE": 0.0, "ωB97M-V": 0.23}]}, {"quantity": "the adsorption energy, in eV", "methods_and_checks": ["Plane-wave PAW DFT on slabs in the DFT code, with no zero-point terms. A learned potential proposed the structures, r²SCAN+rVV10 converged them, and any other method is a single point on those. This sort of step hasn't been checked against measurements. Where 17 of our saddles' energies from the gas were set against experiments, mostly for small molecules on silicon and metals, r²SCAN+rVV10 was off by 0.38 eV on average (70% of their mean size), and too low in 16. On the same structures the error was 0.30 eV (55%) in rev-vdW-DF2, 0.28 eV (51%) in RPBE. RPBE has no dispersion term, so can put a state that dispersion binds, as it does a large adsorbed molecule, far too high. The methods' agreement is therefore also counted without it. A value “on a cluster” is a hybrid's on the slab, corrected to the named method on a cluster that is cut from it, and so isn't independent of that hybrid's."], "members": [{"member": "Me", "note": "Its own record lists a doubt. Its radical was aimed by rule, with no wider search. It takes a hydrogen bond from an OH neither at the path's start nor at its top saddle.", "CCSD(T) on a cluster": -0.21, "rev-vdW-DF2": -0.2, "RPBE": -0.03, "ωB97M-V": -0.21}, {"member": "NMe₂", "note": "Its own record lists a doubt. Its radical was aimed by rule, with no wider search. It takes a hydrogen bond from an OH neither at the path's start nor at its top saddle.", "CCSD(T) on a cluster": -0.06, "HSE06-D3(BJ)": -0.1, "rev-vdW-DF2": -0.16, "RPBE": -0.04, "ωB97M-V": -0.08}]}, {"quantity": "the reaction energy, in eV", "methods_and_checks": ["Plane-wave PAW DFT on slabs in the DFT code, with no zero-point terms. A learned potential proposed the structures, r²SCAN+rVV10 converged them, and any other method is a single point on those. This sort of step hasn't been checked against measurements. Where 17 of our saddles' energies from the gas were set against experiments, mostly for small molecules on silicon and metals, r²SCAN+rVV10 was off by 0.38 eV on average (70% of their mean size), and too low in 16. On the same structures the error was 0.30 eV (55%) in rev-vdW-DF2, 0.28 eV (51%) in RPBE. RPBE has no dispersion term, so can put a state that dispersion binds, as it does a large adsorbed molecule, far too high. The methods' agreement is therefore also counted without it. A value “on a cluster” is a hybrid's on the slab, corrected to the named method on a cluster that is cut from it, and so isn't independent of that hybrid's."], "members": [{"member": "Me", "note": "Its own record lists a doubt. Its radical was aimed by rule, with no wider search. It takes a hydrogen bond from an OH neither at the path's start nor at its top saddle.", "r²SCAN+rVV10": -0.29, "CCSD(T) on a cluster": -0.27, "HSE06-D3(BJ)": -0.28, "rev-vdW-DF2": -0.32, "RPBE": -0.31, "ωB97M-V": -0.27}, {"member": "NMe₂", "note": "Its own record lists a doubt. Its radical was aimed by rule, with no wider search. It takes a hydrogen bond from an OH neither at the path's start nor at its top saddle.", "r²SCAN+rVV10": -0.6, "CCSD(T) on a cluster": -0.56, "HSE06-D3(BJ)": -0.62, "rev-vdW-DF2": -0.68, "RPBE": -0.69, "ωB97M-V": -0.63}], "agreement": {"margin": 0.03, "all methods but CCSD(T) on a cluster and RPBE": {"on_each_member's_sign": {"agree": 2, "disagree": 0}, "on_each_pair's_order": {"agree": 1, "disagree": 0}}, "all methods": {"on_each_member's_sign": {"agree": 2, "disagree": 0}, "on_each_pair's_order": {"agree": 1, "disagree": 0}}, "HSE06-D3(BJ) against r²SCAN+rVV10": {"on_each_member's_sign": {"agree": 2, "disagree": 0}, "on_each_pair's_order": {"agree": 1, "disagree": 0}, "mean_difference": -0.005, "mean_absolute_difference_as_percent_of_the_mean_size": 3.4, "mean_absolute_difference_in_changes_between_members_as_percent_of_their_mean_size": 9.7}, "rev-vdW-DF2 against r²SCAN+rVV10": {"on_each_member's_sign": {"agree": 2, "disagree": 0}, "on_each_pair's_order": {"agree": 1, "disagree": 0}, "mean_difference": -0.055, "mean_absolute_difference_as_percent_of_the_mean_size": 12.4, "mean_absolute_difference_in_changes_between_members_as_percent_of_their_mean_size": 16.1}, "ωB97M-V against r²SCAN+rVV10": {"on_each_member's_sign": {"agree": 2, "disagree": 0}, "on_each_pair's_order": {"agree": 1, "disagree": 0}, "mean_difference": -0.005, "mean_absolute_difference_as_percent_of_the_mean_size": 5.6, "mean_absolute_difference_in_changes_between_members_as_percent_of_their_mean_size": 16.1}, "CCSD(T) on a cluster against r²SCAN+rVV10": {"on_each_member's_sign": {"agree": 2, "disagree": 0}, "on_each_pair's_order": {"agree": 1, "disagree": 0}, "mean_difference": 0.03, "mean_absolute_difference_as_percent_of_the_mean_size": 6.7, "mean_absolute_difference_in_changes_between_members_as_percent_of_their_mean_size": 6.5}, "RPBE against r²SCAN+rVV10": {"on_each_member's_sign": {"agree": 2, "disagree": 0}, "on_each_pair's_order": {"agree": 1, "disagree": 0}, "mean_difference": -0.055, "mean_absolute_difference_as_percent_of_the_mean_size": 12.4, "mean_absolute_difference_in_changes_between_members_as_percent_of_their_mean_size": 22.6}}}]}